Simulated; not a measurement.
{"formula": "Hf3CuZn12", "space_group": "P4/mmm", "property": "orbital make-up of the electronic states", "method": {"name": "r²SCAN, with Löwdin's projections of the states", "program": "our DFT code", "known_error": "In our tests on 61 crystals, our DFT code and VASP agreed within 0.05 eV on a centre and 1 point on a share nine times in ten, but another choice of orbitals often changes a share by 10 to 60% of itself, and typically moves a centre by 0.1 eV, or by 0.3 for an early metal's d and 0.7 for a metal's p."}, "notes": ["Our DFT code projects the states on free atoms' orbitals, made orthogonal by Löwdin's method, and our own script averages over energy, so counts and shares are approximate.", "A shell's centre is the mean energy of the middle 80% of its filled states, over all its element's atoms, and its marks are the means around their 10% and 90% points. Its count includes its share of the bonds, so a formally empty shell has one too.", "In our tests against measurement (in arXiv:1505.05245 and arXiv:2007.11150), r²SCAN put the d states of Zn and Cd 1.6 to 3.2 eV too high.", "Energies are from the Fermi level, and states are counted down to −12 eV, or −17 for Hf 5d and Zn 3d. A shell may have gaps between its marks, so its centre is a mean and needn't be a level. Weight in a distant band can pull a mark far out, and the centre too.", "Densities of states are of both spins, and are converged to about 5%, except beside narrow peaks and in dips. Those at the Fermi level are averaged over about 0.1 eV, so beside a steep edge they take in its tail.", "The rest of the states lies in shells that aren't named, such as most elements' outer s, or in no orbital, as between the atoms. Most metals' empty p shells aren't projected on, so their neighbours' counts and shares take in part of that weight.", "These states are calculated without spin–orbit coupling, which would split Hf 5d."], "structure": {"cell": {"a": 4.037, "c": 14.971}, "sites": [["Hf", "1a", 0, 0, 0], ["Hf", "2g", 0, 0, 0.2627], ["Cu", "1b", 0, 0, 0.5], ["Zn", "1c", 0.5, 0.5, 0], ["Zn", "1d", 0.5, 0.5, 0.5], ["Zn", "2h", 0.5, 0.5, 0.2645], ["Zn", "4i", 0, 0.5, 0.1311], ["Zn", "4i", 0, 0.5, 0.3919]], "relaxed_in": "r²SCAN", "starting_structure": "a calculated one from the Alexandria database"}, "values": {"filled_shells": {"Hf 5d": {"electrons_per_atom": 4.1, "centre_eV": -1.91, "lower_mark_eV": -6.2, "upper_mark_eV": -0.3}, "Cu 3d": {"electrons_per_atom": 9.8, "centre_eV": -3.55, "lower_mark_eV": -4.4, "upper_mark_eV": -2.8}, "Zn 3d": {"electrons_per_atom": 10.0, "centre_eV": -7.39, "lower_mark_eV": -8.1, "upper_mark_eV": -6.8}}, "states_at_the_fermi_level_per_eV_per_atom": 0.33, "mean_states_per_eV_per_atom_in_ranges_from_the_fermi_level": {"−1.5 to 0 eV": 0.47, "−0.3 to 0 eV": 0.41, "0 to 0.3 eV": 0.33, "0 to 1.5 eV": 0.31}, "shares_at_the_fermi_level_percent": {"Hf 5d": 62, "Zn 3d": 2, "Cu 3d": 1, "the rest": 35}, "states_at_the_fermi_level_per_eV_per_atom_of_its_element": {"Hf 5d": 1.08, "Cu 3d": 0.054, "Zn 3d": 0.011}}, "ground_state": {"method": "r²SCAN", "program": "our DFT code", "energy_above_hull_meV_per_atom": 30, "magnetic_order": "none"}, "notes_on_the_results": {"notes": ["Within 1.5 eV of the Fermi level the density of states, per eV and atom and averaged over about 0.1 eV, is highest (0.55) at −0.60 eV. Within 1.5 eV of the Fermi level it is lowest (0.19) at the upper end of that range."]}, "run_times": {"this_property": ["Our DFT code, r²SCAN single point with density of states (16 atoms, 243 k-points, 1,280-point k-mesh for the density of states): 29 s on 16 vCPUs (AMD EPYC)."]}}